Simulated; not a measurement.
{"property": "adsorption energy", "adsorbate": "RuCp2", "adsorbate_name": "bis(cyclopentadienyl)ruthenium", "adsorbate_formula": "C10H10Ru", "surface": "bare RuAl(110)", "series": ["Adsorption of compounds of Ru on bare RuAl(110), changing the ligands", "Adsorption of the compounds MCp2 on bare RuAl(110), changing the central atom M", "Adsorption of RuCp2 on bare silicides and aluminides, changing the compound"], "definition": "The energy of the slab with one adsorbate, less those of the relaxed clean slab and the free adsorbate, so that a negative one means binding. It has no zero-point, thermal or spin–orbit term.", "method": "Plane-wave PAW DFT, with a dipole correction and Gaussian smearing of 0.2 eV, extrapolated to none. r²SCAN+rVV10 relaxed the slabs at a cutoff of 570 eV with a shifted 2×2 mesh, and their energies are single points with a Γ-centred 3×3 mesh. rev-vdW-DF2 and vdW-DF2 each relaxed the lowest structure and its references again, with no search of its own (so a looser form may be lower in it) and with the slab scaled to its own lattice, at 510 eV (570 for vdW-DF2). The free adsorbate is in a box, at Γ with 0.01 eV of smearing, relaxed from a conformer that the learned potential OrbMol chose. The DFT code's cutoffs are the middle of a smooth edge, and its single points have its search for lower electronic states. The slab's runs have no spin, though r²SCAN+rVV10 would lower the clean one's free energy at this smearing by 0.04 eV by making it magnetic, which is probably an artefact.", "slab": "The slab was cut from the bulk crystal, with 4 atomic layers. The lowest 2 are held at the bulk's places. Its cell has 32 Ru and 32 Al, and one adsorbate on one side, which is 1.00 per nm².", "search": "The learned potential PET-MAD with D3 and another learned potential proposed poses from 240 starts and 48 further moves. DFT took a few steps in 16 trials, and went on to relax 6. The search was for the whole molecule, and didn't look for its reactions, whose products may lie much lower. A further search with PET-MAD, from 80 more starts, let the molecule's ligands slip on its metal, and DFT's trials include its best whole poses. Starts were put in contact, so a barrier may lie between the gas and a structure here.", "known_errors": "Against 16 measured energies of NH₃ and small organic molecules on Cu, Ag, Au and Pt, r²SCAN+rVV10 failed our check. It missed them by 0.22 eV on average (31% of their mean), always binding too strongly, and changes between like cases by 0.22 eV (42%). The other methods' errors in the energies were 11% in rev-vdW-DF2, 34% in vdW-DF2 and 55% in RPBE (4 cases). None of those adsorbates had Ru. Against the RPA on its own structures, on Cu, Ru, Mo and TiN, r²SCAN+rVV10 bound molecules more strongly by 0.42 eV on average (44%, in 38 cases), and atoms and radicals by 0.45 eV (12%, in 17). rev-vdW-DF2 did so by 21% and 13%. In 70 random cases, two searches that were at least as thorough as this one differed by over 0.05 eV in five (by up to 1.2 eV, or about 50%), and in a sixth only one of them found a minimum with the molecule whole. So a lower structure is missed in a few per cent or more. In 25 cases, 1.3 to 2 times the area moved the energy by 0.02 eV on average (1%), and 0.19 at most. On ten metallic faces two more held layers moved CO's and O's energies by 0.06 eV on average (2%), and by 0.13 at most.", "notes": ["A ligand has slipped or loosened, so that 6 of the molecule's 10 Ru–C bonds are still near a normal length."], "doubts": ["Some of these results are doubtful; see the notes after them."], "adsorption_energy_eV": {"r²SCAN+rVV10": -1.87, "rev-vdW-DF2": -1.56, "vdW-DF2": -0.02}, "agreement": "The 3 functionals agree on the sign. They span 1.85 eV, or 99% of r²SCAN+rVV10's value.", "lower_product_from_another_start": {"about": "So in r²SCAN+rVV10 the whole adsorbate is at best metastable. The barrier to this wasn't calculated and may be high, and other products may lie lower.", "binding": "It is split into C10H9Ru (bonded to the surface's Al and Ru) and H (bonded to the surface's Ru). Within the adsorbate 2 Ru–C and 1 C–H bonds opened.", "energy_from_the_same_zero_eV": {"r²SCAN+rVV10": -2.52, "rev-vdW-DF2": -2.16, "vdW-DF2": -0.4}}, "in_r²SCAN+rVV10": {"geometry": {"about": "A bond here is a distance within 0.4 Å of the sum of two covalent radii, or 0.3 Å with H.", "binding": "Its Ru is bonded to 2 Al and 2 Ru of the surface; 2 of its C are each bonded to 1 Ru of the surface; 2 of its C are each bonded to 1 Al and 1 Ru of the surface. Within the adsorbate 4 Ru–C bonds opened.", "bonds_to_the_surface": {"adsorbate Ru (which had bonds to 10 C) to surface Ru": {"ang": [2.44, 3.23], "bond_index_ICOBI": [0.66, 0.21]}, "adsorbate Ru (which had bonds to 10 C) to surface Al": {"ang": [2.55, 2.6], "bond_index_ICOBI": [0.4, 0.33]}, "adsorbate C (which had bonds to 2 C, 1 H and 1 Ru) to surface Ru": {"ang": [2.15, 2.16, 2.29, 2.29], "bond_index_ICOBI": [0.51, 0.51, 0.32, 0.32]}, "adsorbate C (which had bonds to 2 C, 1 H and 1 Ru) to surface Al": {"ang": [2.19, 2.2], "bond_index_ICOBI": [0.32, 0.32]}}, "height_of_its_lowest_C_over_the_outermost_Al_and_Ru_ang": 1.79, "its_most_changed_bonds_free_and_adsorbed_ang": {"Ru–C": [[2.178, 4.381], [2.178, 4.206], [2.177, 3.299], [2.177, 2.961]], "C–C": [[1.429, 1.554], [1.429, 1.515], [1.429, 1.504], [1.429, 1.454]], "C–H": [[1.079, 1.108], [1.079, 1.096], [1.079, 1.094], [1.079, 1.094]]}, "largest_move_in_the_slab_but_for_H_ang": {"Ru": 0.24}, "shortest_distance_to_its_periodic_images_ang": 3.89}, "parts_of_the_energy_eV": {"straining_the_slab": 0.49, "straining_the_adsorbate": 6.57, "between_its_periodic_images_without_the_slab": -0.02, "joining_the_two_in_those_shapes": -8.91}, "rVV10's_term_within_the_whole_eV": -0.99, "bader_charges_e": {"net_on_the_adsorbate's_atoms": -1.55, "at_its_closest_bonds_before_and_after": {"adsorbate C (which had bonds to 2 C, 1 H and 1 Ru)": [-0.11, -0.16], "surface Al": [1.72, 1.98], "adsorbate Ru (which had bonds to 10 C)": [0.67, -0.15], "surface Ru": [-1.84, -1.64]}}, "dipole_of_the_free_adsorbate_debye": 0.0, "work_function_clean_and_covered_eV": [4.82, 3.57], "d_band_centre_of_the_clean_site_from_the_fermi_level_eV": {"Ru": -0.92}, "other_relaxed_structures": [{"binding": "2 of its C are each bonded to 1 Ru of the surface.", "closest_bonds": ["adsorbate C (which had bonds to 2 C, 1 H and 1 Ru) to surface Ru, 2.46 Å", "adsorbate C (which had bonds to 2 C, 1 H and 1 Ru) to surface Ru, 2.46 Å"], "energy_from_the_same_zero_eV": -0.97}, {"binding": "Its C is near enough to the surface's Ru for a long or partial bond.", "closest_bonds": ["adsorbate C (which had bonds to 2 C, 1 H and 1 Ru) to surface Ru, 2.63 Å"], "energy_from_the_same_zero_eV": -0.92}], "structure": {"about": "In Å, from the slab's nearest atom, with z along the outward normal.", "cell_ang": [[11.907, 0.0, 0.0], [-5.954, 8.42, 0.0], [0.0, 0.0, 27.0]], "adsorbate": ["Ru 2.78 1.59 1.88", "C 4.78 2.11 2.44", "C 5.66 0.93 2.13", "C 6.98 1.38 1.75", "C 6.95 2.93 1.73", "C 5.58 3.33 2.02", "H 4.63 2.20 3.52", "H 5.52 0.03 2.72", "H 7.87 0.92 2.19", "H 7.80 3.42 2.21", "H 5.38 4.24 2.58", "C 0.69 0.74 2.55", "C 0.84 2.11 2.94", "C 1.90 2.21 3.87", "C 2.48 0.91 3.98", "C 1.73 0.00 3.18", "H -0.20 0.31 2.05", "H 0.19 2.92 2.64", "H 2.24 3.11 4.35", "H 3.32 0.64 4.61", "H 1.90 -1.06 3.08"], "nearest_atoms_of_the_slab": ["Ru 0.00 0.00 0.00", "Ru 5.96 4.16 0.07", "Ru 5.95 0.12 0.14", "Al 7.45 2.12 -0.25", "Ru 2.84 0.06 -0.02", "Al 1.34 2.25 -0.12", "Al 4.37 2.18 -0.09", "Ru 8.87 -0.02 -0.07", "Ru 8.92 4.24 -0.05", "Ru -0.15 4.31 -0.10", "Al -1.54 2.08 -0.12", "Ru 2.88 4.23 0.00", "Al 1.45 -2.12 -0.11", "Al -1.53 -2.10 -0.08", "Al 4.36 -1.99 -0.06", "Al 7.36 -2.09 -0.07"]}}, "as_the_other_functionals_relaxed_it": {"rev-vdW-DF2": {"lattice_longer_by_percent": 0.5, "bond_from_its_Ru_to_Ru_ang": 2.45}, "vdW-DF2": {"lattice_longer_by_percent": 2.7, "binding": "Its Ru is bonded to 2 Al and 1 Ru of the surface; 3 of its C are each bonded to 1 Ru of the surface; 1 of its C is bonded to 1 Al and 1 Ru of the surface. Within the adsorbate 4 Ru–C bonds opened.", "bond_from_its_Ru_to_Ru_ang": 2.52}}, "orbital_levels_from_the_vacuum_eV": {"about": "An empty level within 1.2 eV of the vacuum is left out.", "r²SCAN+rVV10": {"free_adsorbate": {"highest_filled": -4.82}}}, "notes_on_the_results": {"doubts": ["It counts as whole, but has 4 Ru–C bonds stretched by over 18%, and so has gone part of the way to a reaction."]}, "runs_below": "They are those on the slab with its adsorbate, and any that ran out of memory. The references' had like inputs, and are left out with their warnings. The first steps were stopped after six on purpose, which the DFT code can call a failure.", "run_times": ["relaxations with a learned potential, and not DFT (85 atoms): 34 s on one shared H100.", "search for poses with the learned potential PET-MAD-S 1.6.0 and D3, 2 runs (85 atoms): 1,092 to 1,112 s each on 16 vCPUs (AMD EPYC).", "r²SCAN+rVV10 first steps from several poses in the DFT code, 5 runs (85 atoms): 271 to 621 s each on 8 vCPUs (AMD EPYC).", "r²SCAN+rVV10 relaxation, 7 runs (85 atoms): 79 to 808 s each on 8 vCPUs (AMD EPYC, Intel Xeon).", "r²SCAN+rVV10 single point, 4 runs (85 atoms): 306 to 1,102 s each on 8 vCPUs (AMD EPYC, Intel Xeon).", "rev-vdW-DF2 relaxation, 2 runs (85 atoms): 131 to 241 s each on 8 vCPUs (AMD EPYC).", "rev-vdW-DF2 single point, 2 runs (85 atoms): 81 to 92 s each on 8 vCPUs (AMD EPYC, Intel Xeon).", "vdW-DF2 relaxation, 2 runs (85 atoms): 235 to 515 s each on 8 vCPUs (AMD EPYC).", "vdW-DF2 single point, 2 runs (85 atoms): 79 to 93 s each on 8 vCPUs (AMD EPYC)."]}